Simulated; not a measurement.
{"formula": "NiScON", "space_group": "P4/mmm", "property": "magnetic ground state among collinear orders", "method": {"name": "r²SCAN", "program": "dft", "known_error": "On insulators without a U in our tests, it told rightly whether a magnet has a net moment or is an antiferromagnet in 124 of 135, missed measured ordered moments by 0.4 μB on average, and gave an order to 9 of 22 that really have none. Its competing phases and elements may have used one too. Put on one zero, their energies agreed within 0.13 meV per atom in nine of ten, but about one magnetic run in fifty ended in another state."}, "notes": ["The moments are spins alone, and a site's is that within a sphere whose radius is about 0.4 of its atom's shortest bond."], "caution": "Some of these results are doubtful; see the notes after them.", "structure": {"cell": {"a": 3.103, "c": 4.241}, "sites": [["Ni", "1a", 0, 0, 0], ["Sc", "1d", 0.5, 0.5, 0.5], ["O", "1c", 0.5, 0.5, 0], ["N", "1b", 0, 0, 0.5]], "relaxed_in": "r²SCAN", "starting_structure": "a calculated one from the Open Quantum Materials Database"}, "values": {"magnetic_order": "antiferromagnetic", "kind_of_order_is_decided_in_this_method": true, "net_moment_μB_per_formula_unit": 0.0, "site_moments_μB": {"Ni": [1.51, -1.51]}, "list_of_orders": [{"order": "the ground state's order (spins opposed in half of the Ni–Ni pairs at 3.11 Å, all at 4.25 Å and all at 4.40 Å)", "energy_meV_per_magnetic_atom": -208}, {"order": "spins opposed in half of the Ni–Ni pairs at 3.11 Å, none at 4.25 Å and all at 4.40 Å", "energy_meV_per_magnetic_atom": -141}, {"order": "spins opposed in none of the Ni–Ni pairs at 3.11 Å, all at 4.25 Å and none at 4.40 Å", "energy_meV_per_magnetic_atom": -98}, {"order": "spins opposed in all of the Ni–Ni pairs at 3.11 Å, all at 4.25 Å and none at 4.40 Å", "energy_meV_per_magnetic_atom": -86}, {"order": "parallel spins", "energy_meV_per_magnetic_atom": 0}]}, "ground_state": {"method": "r²SCAN", "program": "dft", "energy_above_hull_meV_per_atom": 252}, "notes_on_the_results": {"notes": ["By their coarse meshes of k-points, the list's energies can be several meV off.", "Spins are opposed in half of the Ni–Ni pairs at 3.10 Å and in all at 4.24 Å. The spins form alternating (101) layers, 2.5 Å apart. The pairs that O or N bridges at over 140° are Ni–N–Ni at 4.24 Å (180°), all opposed; and Ni–O–Ni at 4.39 Å (180°), all opposed.", "This is the lowest state found from seven collinear starts. The list's distances and energies, per Ni, are from rougher runs with fewer k-points, on the structure relaxed from parallel spins. With the two compared states relaxed and with the full k-points, this state lies 211 meV per Ni below parallel spins. The list leaves out further states, from +13.7 up. In the list, the state at 0 is a metal.", "Without a U, the gap in r²SCAN of a compound with moments on an open d shell can be several times too narrow."]}}